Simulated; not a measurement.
{"formula": "GaNbF6", "space_group": "R-3", "property": "effective masses", "method": {"name": "r²SCAN without spin–orbit coupling or phonons, as the bare bands' conductivity masses, averaged over each edge's carriers at 300 K", "program": "The DFT code and BoltzTraP2 26.3.1"}, "notes": ["A carrier's mass is the harmonic mean over directions.", "The distance to the next band is the least at one k-point, among the states within 0.1 eV of the edge.", "Coordinates of k are in the reciprocal axes of the conventional cell.", "The remaining notes are on the crystal's structure and ground state.", "The gap of a halide in r²SCAN is typically 25 to 35% too narrow, by our tests."], "caution": "Some of these results are doubtful; see the notes after them.", "structure": {"cell": {"a": 5.301, "c": 17.338}, "sites": [["Ga", "3a", 0, 0, 0], ["Nb", "3b", 0, 0, 0.5], ["F", "18f", -0.0034, 0.2902, 0.5643]], "relaxed_in": "r²SCAN", "starting_structure": "a calculated one, made by putting other elements into a structure from the Materials Project or the Crystallography Open Database and relaxing it with the learned potential PET-OMat"}, "values": {"electron_mass_mₑ": 7.1, "electron_masses_by_direction_mₑ": {"in the ab plane": 8.1, "along c": 5.7}, "electron_density_of_states_mass_mₑ": 14, "effective_density_of_conduction_states_at_300_K_per_cm3": 1.2e+21, "conduction_bottom_at": "zone-boundary point k = (0.5, 0, 0.5)", "distance_to_the_next_conduction_band_eV": 0.02, "hole_mass_mₑ": 1.7, "hole_masses_by_direction_mₑ": {"in the ab plane": 2.2, "along c": 1.2}, "hole_density_of_states_mass_mₑ": 3.7, "effective_density_of_valence_states_at_300_K_per_cm3": 1.8e+20, "valence_top_at": "zone-boundary point k = (0.5, 0, 0.5)", "distance_to_the_next_valence_band_eV": 2.6}, "ground_state": {"method": "r²SCAN", "program": "dft", "energy_above_hull_meV_per_atom": 74, "magnetic_order": "none"}, "notes_on_the_results": {"on_the_method": {"known_error": "We have no test on bands as narrow as its electrons', whose masses depend strongly on the functional, and whose real carriers often hop as small polarons, while in our tests the holes' masses of nine semiconductors were 13% off HSE06's."}}, "run_times": {"this_property": ["r²SCAN single point with band energies, 2 runs (8 atoms, 81 k-points): 7 s (bands at 74 k-points) and 13 s (bands at 121 k-points) on 4 vCPUs (AMD EPYC).", "r²SCAN single point with band energies, 3 runs (8 atoms, 81 k-points): from 8 s to 9 s (both of those: bands at 320 k-points) on 16 vCPUs (AMD EPYC), summing to 26 s.", "BoltzTraP2, band interpolation and Boltzmann transport (8 atoms, 4 bands, 437 irreducible k-points): 11 s on 4 vCPUs (Intel Xeon).", "Together these used 9.0 vCPU-minutes."]}}